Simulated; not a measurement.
{"formula": "LaLuO3", "space_group": "R-3", "property": "Seebeck coefficient against doping and temperature", "of": {"carriers": "holes"}, "method": {"name": "Boltzmann equation at a constant relaxation time, on r²SCAN's bands with spin–orbit coupling", "program": "The DFT code and BoltzTraP2 26.3.1", "known_error": "In our only tests with gaps over 1 eV in r²SCAN, on three oxides and TiCoSb, whose gaps reach 2.2 eV, it fell short of all 14 measured coefficients, typically by a third."}, "notes": ["r²SCAN puts lutetium's filled 4f level too high, which may make the holes too heavy. In our tests on 66 wide-gap oxides of Lu, their conductivity mass in r²SCAN was typically 1.5 times that on HSE06's bands, and in 20 it was over twice that.", "BoltzTraP2 interpolated the bands from 141 k-points that symmetry leaves distinct, and misses further points near the edges by about 2 meV.", "Each mass is that of one parabolic band with as many holes and the same conductivity or Seebeck coefficient.", "The values without an axis are for grains of all orientations side by side.", "While one sign of carrier conducts, the coefficient depends on how the relaxation time changes with energy, and not on its length. The second set of values has scattering in proportion to the density of states, which in doped crystals missed measurements by more, nearly always falling short, and sometimes had the wrong sign.", "Doping only moves the Fermi level in the static crystal's bands, which is crude at 10²¹ per cm³. Phonon drag and polarons are left out, and whether the crystal can be so doped or so heated isn't calculated.", "The remaining notes are on the crystal's structure and ground state.", "The gap in r²SCAN is typically 20 to 30% too narrow, by our tests."], "caution": "Some of these results are doubtful; see the notes after them.", "values": {"net_doping_per_cm3": [1e+18, 1e+19, 1e+20, 1e+21], "seebeck_coefficient_microvolt_per_K": {"300 K": [728, 529, 332, 140], "600 K": [784, 585, 387, 187], "900 K": [817, 619, 420, 221]}, "seebeck_coefficient_with_scattering_by_density_of_states_microvolt_per_K": {"300 K": [681, 482, 286, 95], "600 K": [748, 549, 351, 152], "900 K": [786, 588, 389, 190]}, "seebeck_coefficient_by_axis_microvolt_per_K": {"a": {"300 K": [727, 528, 331, 138], "600 K": [782, 583, 385, 185], "900 K": [815, 616, 418, 218]}, "c": {"300 K": [732, 534, 337, 148], "600 K": [794, 596, 397, 199], "900 K": [832, 634, 435, 237]}}, "conductivity_over_relaxation_time_1e18_per_ohm_m_s": {"300 K": [0.0096, 0.096, 0.95, 8.3], "600 K": [0.0055, 0.055, 0.54, 4.8], "900 K": [0.0034, 0.034, 0.34, 3.1]}, "conductivity_over_relaxation_time_by_axis_1e18_per_ohm_m_s": {"a": {"300 K": [0.012, 0.12, 1.2, 11], "600 K": [0.0071, 0.071, 0.7, 6.2], "900 K": [0.0043, 0.043, 0.43, 3.9]}, "c": {"300 K": [0.0038, 0.038, 0.38, 3.4], "600 K": [0.0023, 0.023, 0.23, 2.1], "900 K": [0.0015, 0.015, 0.15, 1.4]}}, "fermi_level_below_the_valence_band_top_eV": {"300 K": [-0.16, -0.1, -0.04, 0.03], "600 K": [-0.39, -0.27, -0.15, -0.02], "900 K": [-0.63, -0.45, -0.27, -0.09]}, "conductivity_mass_in_electron_masses": {"300 K": [2.9, 2.9, 3.0, 3.4], "600 K": [5.1, 5.1, 5.2, 5.8], "900 K": [8.3, 8.3, 8.4, 9.2]}, "seebeck_mass_in_electron_masses": {"300 K": [6.1, 6.1, 6.1, 5.5], "600 K": [4.7, 4.7, 4.7, 4.3], "900 K": [4.1, 4.1, 4.1, 3.8]}, "highest_power_factor_over_relaxation_time_1e10_W_per_m_K2_s": {"300 K": 17, "600 K": 17, "900 K": 15}, "doping_at_that_power_factor_per_cm3": {"300 K": 6e+20, "600 K": 9e+20, "900 K": 1e+21}, "seebeck_coefficient_at_that_power_factor_microvolt_per_K": {"300 K": 180, "600 K": 197, "900 K": 221}, "gap_of_these_bands_eV": 4.22}, "structure": {"cell": {"a": 5.89, "c": 15.474}, "sites": [["La", "6c", 0, 0, 0.1321], ["Lu", "6c", 0, 0, 0.3516], ["O", "18f", 0.0273, 0.3038, 0.2538]], "relaxed_in": "r²SCAN", "starting_structure": "a calculated one from the Open Quantum Materials Database"}, "ground_state": {"method": "r²SCAN", "program": "dft", "energy_above_hull_meV_per_atom": 74, "magnetic_order": "none"}, "notes_on_the_results": {"notes": ["The bands have a gap of 4.22 eV, against a gap of 4.31 eV without spin–orbit coupling. r²SCAN puts empty f bands too low and filled ones too high, so these results would be unreliable if the narrow f bands of La lay near a band edge, which this calculation doesn't tell.", "Within 0.3 eV of their top, the valence bands have maxima at the zone-boundary point k = (0, 0.5, 1) (3 valleys) and at the zone-boundary point k = (0, 0.5, 1) (3 valleys, 0.22 eV lower). Here k is in the reciprocal axes of the conventional cell. Valleys with a barrier of under 15 meV between them count as one.", "The highest power factor is sought among the dopings of 10¹⁷ to 10²¹ per cm³ that give the coefficient the carriers' own sign, and leave the Fermi level within 0.5 eV of the gap. At 900 K it is still rising at one of those limits.", "The remaining notes are on the crystal's structure and ground state.", "The crystal lies 74 meV per atom above another structure of this formula, one from the Materials Project in space group Pnma."]}, "run_times": {"this_property": ["r²SCAN+SOC single point with band energies, 3 runs (10 atoms, 4×4×4 k-mesh): from 5 s (bands at 15 k-points) to 21 s (bands at 110 k-points) on 16 vCPUs, summing to 39 s.", "BoltzTraP2, band interpolation and Boltzmann transport (10 atoms, 21 bands, 141 irreducible k-points): 10 s on 4 vCPUs (AMD EPYC).", "BoltzTraP2, band interpolation and search for valleys (10 atoms, 21 bands, 141 irreducible k-points): 4 s on 4 vCPUs (AMD EPYC).", "Together these used 11 vCPU-minutes."]}}